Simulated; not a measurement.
{"formula": "AlN", "space_group": "Fm-3m", "property": "relaxed structure and formation energy", "method": {"name": "r²SCAN", "program": "dft", "known_error": "On compounds other than oxides and halides in our tests, it missed measured formation enthalpies by 0.06 eV per atom and volumes by 1.6% on average. Its competing phases and elements may have used one too. Put on one zero, their energies agreed within 0.13 meV per atom in nine of ten, but about one magnetic run in fifty ended in another state."}, "notes": ["A learned potential took the relaxation's first steps, and DFT finished it. No distortion of lower symmetry was looked for, except any that an order of spins or orbitals brings, so the crystal may be unstable against one.", "The hull is built from a list of measured and predicted phases of these elements, in the same method. Most of those were relaxed by a learned potential and then loosely by DFT, which in a few left the potential's cell as it was.", "The formation energy is relative to fcc Al and N₂ molecules.", "A real form can lie above another if it is made at high pressure or temperature. DFT can also misrank two forms, as r²SCAN puts rutile above anatase, and hcp Co above bcc.", "The gap in r²SCAN is typically 20 to 30% too narrow, by our tests."], "values": {"formation_energy_eV_per_atom": -1.462, "energy_above_hull_meV_per_atom": 169, "cohesive_energy_eV_per_atom": 5.65, "band_gap_eV": 5.52, "gap_is_direct": false, "least_direct_gap_eV": 6.53, "density_g_per_cm3": 4.14, "volume_Å3_per_atom": 8.23, "magnetic_order": "none", "dimensions_of_bonding": 3, "is_polar": false, "nearest_neighbours_Å": {"Al–N": 2.02}, "neighbours": {"Al": "6 N at 2.02 Å [AlN₆ octahedron]", "N": "6 Al at 2.02 Å"}, "shortest_distances_of_other_pairs_Å": {"Al–Al": 2.86}, "lowest_mixture_of_other_formulas": [{"formula": "N2", "space_group": "Pa-3", "share_of_atoms": 0.5, "formation_energy_eV_per_atom": -0.016, "structure_is_from": "the Materials Project"}, {"formula": "Al", "share_of_atoms": 0.5}], "energy_above_that_mixture_meV_per_atom": -1454}, "measured": ["The measured hardness is about 30 GPa, a Knoop hardness, under loads of 25–50 g, by indentation (Schwarz et al., High Pressure Research, 2013).", "Measured on AlN (2H, P63mc): band gap 6.2 eV (direct).", "Measured on AlN (hexagonal): band gap 6.2 eV (300 K, direct).", "Measured on AlN (phase not stated): band gap 6.28 eV (5 K, direct, optical absorption).", "Measured on AlN (P63mc): cohesive energy 5.76 eV per atom (heats of formation).", "Measured on AlN (wurtzite, P63mc): cohesive energy 5.8 eV per atom.", "Measured on AlN (phase not stated): density 3.26 g/cm³ (298 K, hexagonal).", "Measured on AlN (P63mc): density 3.3 g/cm³ (ceramic, 99% purity).", "Measured on AlN (P63mc): formation enthalpy -318 kJ/mol (298 K, Kubaschewski thermochemical tables).", "Measured on AlN (hexagonal, P63mc): formation enthalpy -318 kJ/mol (298.15 K).", "Measured on AlN (F-43m): smallest direct gap 5.93 eV (film, spectroscopic ellipsometry).", "Measured on AlN (P63mc): volume 10.43 Å³/atom (diffraction)."], "structure": {"cell": {"a": 4.038}, "sites": [["Al", "4a", 0, 0, 0], ["N", "4b", 0.5, 0.5, 0.5]], "relaxed_in": "r²SCAN", "before_relaxation": {"source": "a calculated one from the Materials Project", "space_group": "Fm-3m", "cell": {"a": 4.069}, "sites": [["Al", "4a", 0, 0, 0], ["N", "4b", 0.5, 0.5, 0.5]]}}, "notes_on_the_results": {"notes": ["Through its 6 N, Al shares edges with 12 Al, and corners with 6 Al (Al–N–Al 180°).", "The crystal lies 169 meV per atom above another structure of this formula, a measured one (COD 9008860) in space group P6_3mc. That structure has a formation energy of −1.631 eV per atom and 10.4 Å³ per atom, and is listed with 4 atoms in its primitive cell. On its own mesh of k-points, that structure's gap is 4.9 eV in r²SCAN.", "The relaxed crystal is itself among the listed phases, one from the Materials Project, and the Materials Project or the COD lists a sample in its space group.", "No moments survive from a start with parallel spins.", "The band gap is indirect, from Γ to X. The least direct gap lies at Γ."]}, "run_times": {"relaxation_and_ground_state": ["r²SCAN single point, 2 runs (2 atoms): 3 s (8×8×8 k-mesh, spin-polarised) and 5 s (13×13×13 k-mesh) on 4 vCPUs.", "r²SCAN relaxation (2 atoms, 8×8×8 k-mesh, 5 steps): 3 s on 4 vCPUs (AMD EPYC 9R45).", "r²SCAN single point with band energies, 2 runs (2 atoms, 8×8×8 k-mesh): 3 s (bands at 11 k-points) and 4 s (bands at 133 k-points) on 4 vCPUs.", "Together these used 72 vCPU-seconds."]}}